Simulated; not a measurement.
{"formula": "CrSi2", "space_group": "P6_222", "property": "relaxed structure and ground state", "method": {"name": "vdW-DF3-opt2", "program": "VASP 6.6.1", "in_general": "The crystal is relaxed with density functional theory in VASP, a plane-wave PAW code, using vdW-DF3-opt2, a nonlocal van der Waals functional, with spin. DFT starts from a learned potential's guess (PET-MAD or PET-OMat) where that lies near the starting structure, and from the starting structure too where the guess goes far. A few collinear magnetic orders are tried wherever a moment survives, and the relaxation keeps the starting symmetry unless such an order lowers it. All this is at 0 K, for perfectly ordered crystals, without zero-point energy, spin–orbit coupling or a Hubbard U. VASP gives the energies, forces and stresses, and our own optimiser moves the atoms and the cell, with the stress corrected for the finite cutoff."}, "values": {"volume_Å3_per_atom": 11.8, "density_g_per_cm3": 5.08, "formation_energy_eV_per_atom": -0.337, "band_gap_eV": 0.35, "least_direct_gap_eV": 0.53, "magnetic_order": "none"}, "structure": {"cell": {"a": 4.396, "c": 6.344}, "sites": [["Cr", "3c", 0.5, 0, 0], ["Si", "6i", 0.1663, 0.3326, 0]], "relaxed_in": "vdW-DF3-opt2", "starting_structure": "a measured one from the Crystallography Open Database", "before_relaxation": {"space_group": "P6_222", "cell": {"a": 4.422, "c": 6.351}, "sites": [["Cr", "3c", 0.5, 0, 0], ["Si", "6i", 0.1667, 0.3334, 0]]}}, "measured": ["Measured at an unlisted temperature: a = 4.422 Å and c = 6.351 Å (Arkiv foer Kemi, Mineralogi och Geologi, A 11, 1, 1934; COD 1010033). Cells that old were often given in kX units, and so may be 0.2% too short. The relaxed volume is 1.3% smaller. In the measured cell, the relaxed fractional coordinates put every atom within 0.01 Å of its measured place."], "notes_on_the_results": {"notes": ["Relaxed CrSi₂: space group P6_222, 9 atoms in the primitive cell, 11.80 Å³ per atom, 5.08 g/cm³", "Neighbours: Cr has 10 Si (4 at 2.47 and 6 at 2.54 Å) and 4 Cr at 3.05 Å. Si has 5 Si (2 at 2.47, 1 at 2.53 and 2 at 2.54 Å) and 5 Cr (2 at 2.47 and 3 at 2.54 Å).", "Formation energy: −0.337 eV per atom, from antiferromagnetic bcc Cr (space group Im-3m) and Si (space group Fd-3m).", "Magnetism: no moments survive from a start with parallel spins.", "Band gap (vdW-DF3-opt2): 0.35 eV, indirect, from L to M. The least direct gap is 0.53 eV, at L."]}, "run_times": {"this_calculation": ["VASP, vdW-DF3-opt2 single point, 3 runs (9 atoms): from 28 s (48 k-points, spin-polarised, light settings) to 46 s (288 k-points) on 16 vCPUs, summing to 2.0 min.", "The learned potential PET-OMat, finite-difference Hessian to precondition DFT's relaxation (9 atoms): 8 s on 4 vCPUs (Intel Xeon).", "VASP, vdW-DF3-opt2 relaxation (9 atoms, 108 k-points, 3 steps): 84 s on 16 vCPUs (AMD EPYC).", "VASP, vdW-DF3-opt2 single point with band energies (9 atoms, 245 k-points, bands at 131 k-points): 88 s on 16 vCPUs (AMD EPYC).", "Together these used 78 vCPU-minutes."]}}